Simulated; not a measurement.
{"material": "AlAs/Si₀.₀₃₁₂₅Ge₀.₉₆₈₇₅ on GaAs(110)", "family": "junctions between semiconductors of different families", "design": {"substrate": "GaAs", "face": "110", "first": "AlAs", "second": "Si0.03125Ge0.96875"}, "junction": "AlAs/Si₀.₀₃₁₂₅Ge₀.₉₆₈₇₅ on GaAs(110)", "substrate": "GaAs", "face": "110", "method": "VASP. Each layer is strained to the substrate's lattice and relaxed in r²SCAN+rVV10. Its band edges are HSE06's, plus the shift that spin–orbit coupling gives the valence edge in r²SCAN. A superlattice of the two, relaxed in r²SCAN, lines them up. An alloy's conduction edge is the centre of its lowest unfolded valley. Its valence edge comes from the centre of its cell's three top levels, split again by the standard three-band formula, with its parents' calculated splitting under this strain and the cell's own strength of spin–orbit coupling.", "check_against_measurements": {"summary": "Against 14 measured junctions between families, the barrier for holes missed by 0.38 eV on average and by up to 0.75. Ten have germanium or its tin alloy as one side, six of them from one laboratory, and all ten steps came out too large in size. Only two join a III–V to a II–VI, and both came out about 0.2 eV too small. The other two, with silicon and copper chloride, came out 0.6 eV too small, and silicon-rich layers were left out of these rules after that was seen. Ten were measured on (001), where the offset depends on the interface's make-up, and all were calculated on (110). Barriers for electrons missed by 0.34 on average, their changes were no better than predicting none, and the gaps weren't scored.", "properties": {"barrier for holes": {"bar": "missed, with values 0.38 eV off on average against a bar of 0.34, though its error in a change is 0.17 where predicting no change has 0.49", "least_change_taken_as_resolved": "0.65 eV"}}, "failed": {"barrier for electrons": "an error in a change of 0.34 eV, against a bar of 0.17 and 0.33 for predicting no change"}}, "limits": "The atoms are at rest and the interfaces abrupt. Each layer is taken as coherent and uniform, whether or not it could be grown so. This method's gaps are mostly too small, by up to about 0.3 eV in cubic III–V compounds, 0.5 in cubic II–VI ones and 0.9 in ZnO, so it can close a narrow gap that is really open. Real interfaces between families mix and dope each other, which is left out. Against the centre of the top levels in cells of 256 atoms, in r²SCAN without spin–orbit coupling, an alloy's valence edge was mostly within 0.04 eV, but up to 0.12 too low in alloys of very unlike anions, whose highest, partly localised level lay up to 0.18 above it. The small cell also mixes the valleys, so the conduction edge can lie 0.3 eV above the cell's lowest level, and is then uncertain by about 0.1.", "definition": "A barrier is the step in energy that a carrier meets in passing from the first layer into the second, as the mean of the superlattice's two interfaces. For electrons it is the second layer's conduction edge less the first's, and for holes the first layer's valence edge less the second's.", "barriers_eV": {"HSE06": {"electrons": -0.002, "holes": -1.254}, "HSE06 with spin–orbit coupling": {"electrons": -0.002, "holes": -1.247}}, "alignment_as_calculated": "of type I, with both carriers in the second layer, though its smaller barrier is near enough to zero for the method's error to change the type", "first_layer": {"material": "AlAs", "cell": "four atoms", "unstrained_a_by_Vegards_law_A": 5.665, "mean_strain_in_plane_percent": -0.25, "strain_along_growth_axis_percent": 0.19, "mean_tensile_stress_in_plane_GPa": -0.4, "mean_bond_lengths_A": {"Al–As": 2.451}, "band_gap_eV": {"HSE06": 2.063, "HSE06 with spin–orbit coupling": 1.969}, "HSE06_valleys_above_conduction_edge_eV": {"X": [0.01, 0.01, -0.0], "Δ": [0.16, 0.16, 0.15], "L": [0.86, 0.86, 0.82, 0.82], "Γ": [0.85]}, "r2SCAN_splitting_of_top_two_valence_bands_eV": 0.02, "structure_before_relaxing": {"cell_A": [[3.996, 0.0, 0.0], [0.0, 5.651, 0.0], [0.0, 0.0, 4.012]], "symbols": ["Al", "As", "Al", "As"], "positions_A": [[0.0, 0.0, 1.003], [0.0, 1.413, 3.009], [1.998, 2.826, 3.009], [1.998, 4.238, 1.003]]}, "structure_after_relaxing": {"cell_A": [[3.996, 0.0, 0.0], [0.0, 5.651, 0.0], [0.0, 0.0, 4.013]], "symbols": ["Al", "As", "Al", "As"], "positions_A": [[-0.0, 0.001, 1.003], [0.0, 1.411, 3.01], [1.998, 2.827, 3.01], [1.998, 4.237, 1.003]]}}, "second_layer": {"material": "Si0.03125Ge0.96875", "cell": "one special quasirandom structure of 32 atoms", "unstrained_a_by_Vegards_law_A": 5.643, "mean_strain_in_plane_percent": 0.14, "strain_along_growth_axis_percent": -0.04, "mean_tensile_stress_in_plane_GPa": 0.2, "mean_bond_lengths_A": {"Ge–Ge": 2.448, "Si–Ge": 2.409}, "band_gap_eV": {"HSE06": 0.808, "HSE06 with spin–orbit coupling": 0.72}, "HSE06_valleys_above_conduction_edge_eV": {"L": [0.0, 0.0, 0.02, 0.02], "Γ": [0.15], "Δ": [0.23, 0.23, 0.23], "X": [0.4, 0.4, 0.39]}, "splitting_of_top_two_valence_bands_from_its_parents_under_this_strain_eV": 0.011, "small_cells_own_highest_level_above_the_valence_edge_eV": 0.0, "structure_before_relaxing": {"cell_A": [[7.992, 0.0, 0.0], [0.0, 11.302, 0.0], [0.0, 0.0, 7.974]], "symbols": ["Si", "Ge", "Ge", "Ge", "Ge", "Ge", "Ge", "Ge", "Ge", "Ge", "Ge", "Ge", "Ge", "Ge", "Ge", "Ge", "Ge", "Ge", "Ge", "Ge", "Ge", "Ge", "Ge", "Ge", "Ge", "Ge", "Ge", "Ge", "Ge", "Ge", "Ge", "Ge"], "positions_A": [[0.0, 0.0, 0.997], [0.0, 1.413, 2.99], [1.998, 2.826, 2.99], [1.998, 4.238, 0.997], [0.0, 0.0, 4.984], [0.0, 1.413, 6.977], [1.998, 2.826, 6.977], [1.998, 4.238, 4.984], [0.0, 5.651, 0.997], [0.0, 7.064, 2.99], [1.998, 8.476, 2.99], [1.998, 9.889, 0.997], [0.0, 5.651, 4.984], [0.0, 7.064, 6.977], [1.998, 8.476, 6.977], [1.998, 9.889, 4.984], [3.996, 0.0, 0.997], [3.996, 1.413, 2.99], [5.994, 2.826, 2.99], [5.994, 4.238, 0.997], [3.996, 0.0, 4.984], [3.996, 1.413, 6.977], [5.994, 2.826, 6.977], [5.994, 4.238, 4.984], [3.996, 5.651, 0.997], [3.996, 7.064, 2.99], [5.994, 8.476, 2.99], [5.994, 9.889, 0.997], [3.996, 5.651, 4.984], [3.996, 7.064, 6.977], [5.994, 8.476, 6.977], [5.994, 9.889, 4.984]]}, "structure_after_relaxing": {"cell_A": [[7.992, 0.0, 0.0], [0.0, 11.302, 0.0], [0.0, 0.0, 7.977]], "symbols": ["Si", "Ge", "Ge", "Ge", "Ge", "Ge", "Ge", "Ge", "Ge", "Ge", "Ge", "Ge", "Ge", "Ge", "Ge", "Ge", "Ge", "Ge", "Ge", "Ge", "Ge", "Ge", "Ge", "Ge", "Ge", "Ge", "Ge", "Ge", "Ge", "Ge", "Ge", "Ge"], "positions_A": [[-0.0, -0.001, 0.997], [-0.0, 1.39, 2.964], [1.993, 2.818, 2.987], [1.998, 4.239, 0.997], [0.0, -0.001, 4.986], [-0.0, 1.39, 7.008], [1.993, 2.818, 6.984], [1.993, 4.232, 4.986], [0.0, 5.65, 0.997], [-0.0, 7.065, 2.992], [1.993, 8.483, 2.987], [1.97, 9.913, 0.997], [-0.0, 5.65, 4.986], [0.0, 7.065, 6.98], [1.993, 8.483, 6.985], [1.997, 9.89, 4.986], [3.996, -0.001, 0.997], [3.996, 1.414, 2.991], [5.999, 2.818, 2.987], [5.994, 4.239, 0.997], [3.996, -0.0, 4.986], [3.996, 1.414, 6.981], [5.999, 2.818, 6.984], [5.999, 4.232, 4.986], [3.996, 5.651, 0.997], [3.996, 7.071, 2.988], [5.998, 8.483, 2.987], [6.021, 9.913, 0.997], [3.996, 5.65, 4.986], [3.996, 7.071, 6.984], [5.998, 8.483, 6.985], [5.994, 9.89, 4.986]]}}, "superlattice_before_relaxing": {"cell_A": [[7.992, 0.0, 0.0], [0.0, 11.302, 0.0], [0.0, 0.0, 32.008]], "symbols": ["Al", "As", "Al", "As", "Al", "As", "Al", "As", "Al", "As", "Al", "As", "Al", "As", "Al", "As", "Al", "As", "Al", "As", "Al", "As", "Al", "As", "Al", "As", "Al", "As", "Al", "As", "Al", "As", "Al", "As", "Al", "As", "Al", "As", "Al", "As", "Al", "As", "Al", "As", "Al", "As", "Al", "As", "Al", "As", "Al", "As", "Al", "As", "Al", "As", "Al", "As", "Al", "As", "Al", "As", "Al", "As", "Si", "Ge", "Ge", "Ge", "Ge", "Ge", "Ge", "Ge", "Ge", "Ge", "Ge", "Ge", "Ge", "Ge", "Ge", "Ge", "Ge", "Ge", "Ge", "Ge", "Ge", "Ge", "Ge", "Ge", "Ge", "Ge", "Ge", "Ge", "Ge", "Ge", "Ge", "Ge", "Si", "Ge", "Ge", "Ge", "Ge", "Ge", "Ge", "Ge", "Ge", "Ge", "Ge", "Ge", "Ge", "Ge", "Ge", "Ge", "Ge", "Ge", "Ge", "Ge", "Ge", "Ge", "Ge", "Ge", "Ge", "Ge", "Ge", "Ge", "Ge", "Ge", "Ge", "Ge"], "positions_A": [[0.0, 0.001, 1.003], [0.0, 1.411, 3.01], [1.998, 2.827, 3.01], [1.998, 4.237, 1.003], [0.0, 0.001, 5.017], [0.0, 1.411, 7.023], [1.998, 2.827, 7.023], [1.998, 4.237, 5.017], [0.0, 0.001, 9.03], [0.0, 1.411, 11.037], [1.998, 2.827, 11.037], [1.998, 4.237, 9.03], [0.0, 0.001, 13.044], [0.0, 1.411, 15.05], [1.998, 2.827, 15.05], [1.998, 4.237, 13.044], [0.0, 5.652, 1.003], [0.0, 7.062, 3.01], [1.998, 8.478, 3.01], [1.998, 9.888, 1.003], [0.0, 5.652, 5.017], [0.0, 7.062, 7.023], [1.998, 8.478, 7.023], [1.998, 9.888, 5.017], [0.0, 5.652, 9.03], [0.0, 7.062, 11.037], [1.998, 8.478, 11.037], [1.998, 9.888, 9.03], [0.0, 5.652, 13.044], [0.0, 7.062, 15.05], [1.998, 8.478, 15.05], [1.998, 9.888, 13.044], [3.996, 0.001, 1.003], [3.996, 1.411, 3.01], [5.994, 2.827, 3.01], [5.994, 4.237, 1.003], [3.996, 0.001, 5.017], [3.996, 1.411, 7.023], [5.994, 2.827, 7.023], [5.994, 4.237, 5.017], [3.996, 0.001, 9.03], [3.996, 1.411, 11.037], [5.994, 2.827, 11.037], [5.994, 4.237, 9.03], [3.996, 0.001, 13.044], [3.996, 1.411, 15.05], [5.994, 2.827, 15.05], [5.994, 4.237, 13.044], [3.996, 5.652, 1.003], [3.996, 7.062, 3.01], [5.994, 8.478, 3.01], [5.994, 9.888, 1.003], [3.996, 5.652, 5.017], [3.996, 7.062, 7.023], [5.994, 8.478, 7.023], [5.994, 9.888, 5.017], [3.996, 5.652, 9.03], [3.996, 7.062, 11.037], [5.994, 8.478, 11.037], [5.994, 9.888, 9.03], [3.996, 5.652, 13.044], [3.996, 7.062, 15.05], [5.994, 8.478, 15.05], [5.994, 9.888, 13.044], [7.992, 11.301, 17.051], [-0.0, 1.39, 19.017], [1.993, 2.818, 19.041], [1.998, 4.239, 17.051], [0.0, 11.301, 21.039], [7.992, 1.39, 23.062], [1.993, 2.818, 23.038], [1.993, 4.232, 21.039], [0.0, 5.65, 17.051], [7.992, 7.065, 19.045], [1.993, 8.483, 19.041], [1.97, 9.913, 17.051], [7.992, 5.65, 21.039], [0.0, 7.065, 23.034], [1.993, 8.483, 23.038], [1.997, 9.89, 21.039], [3.996, 11.301, 17.051], [3.996, 1.414, 19.044], [5.999, 2.818, 19.041], [5.994, 4.239, 17.051], [3.996, 11.302, 21.039], [3.996, 1.414, 23.034], [5.999, 2.818, 23.038], [5.999, 4.232, 21.039], [3.996, 5.651, 17.051], [3.996, 7.071, 19.041], [5.998, 8.483, 19.041], [6.021, 9.913, 17.051], [3.996, 5.65, 21.039], [3.996, 7.071, 23.038], [5.998, 8.483, 23.038], [5.994, 9.89, 21.039], [7.992, 11.301, 25.028], [-0.0, 1.39, 26.995], [1.993, 2.818, 27.018], [1.998, 4.239, 25.028], [0.0, 11.301, 29.017], [7.992, 1.39, 31.039], [1.993, 2.818, 31.015], [1.993, 4.232, 29.017], [0.0, 5.65, 25.028], [7.992, 7.065, 27.023], [1.993, 8.483, 27.018], [1.97, 9.913, 25.028], [7.992, 5.65, 29.017], [0.0, 7.065, 31.011], [1.993, 8.483, 31.015], [1.997, 9.89, 29.017], [3.996, 11.301, 25.028], [3.996, 1.414, 27.022], [5.999, 2.818, 27.018], [5.994, 4.239, 25.028], [3.996, 11.302, 29.017], [3.996, 1.414, 31.012], [5.999, 2.818, 31.015], [5.999, 4.232, 29.017], [3.996, 5.651, 25.028], [3.996, 7.071, 27.019], [5.998, 8.483, 27.018], [6.021, 9.913, 25.028], [3.996, 5.65, 29.017], [3.996, 7.071, 31.015], [5.998, 8.483, 31.015], [5.994, 9.89, 29.017]]}, "superlattice_after_relaxing": {"cell_A": [[7.992, 0.0, 0.0], [0.0, 11.302, 0.0], [0.0, 0.0, 32.008]], "symbols": ["Al", "As", "Al", "As", "Al", "As", "Al", "As", "Al", "As", "Al", "As", "Al", "As", "Al", "As", "Al", "As", "Al", "As", "Al", "As", "Al", "As", "Al", "As", "Al", "As", "Al", "As", "Al", "As", "Al", "As", "Al", "As", "Al", "As", "Al", "As", "Al", "As", "Al", "As", "Al", "As", "Al", "As", "Al", "As", "Al", "As", "Al", "As", "Al", "As", "Al", "As", "Al", "As", "Al", "As", "Al", "As", "Si", "Ge", "Ge", "Ge", "Ge", "Ge", "Ge", "Ge", "Ge", "Ge", "Ge", "Ge", "Ge", "Ge", "Ge", "Ge", "Ge", "Ge", "Ge", "Ge", "Ge", "Ge", "Ge", "Ge", "Ge", "Ge", "Ge", "Ge", "Ge", "Ge", "Ge", "Ge", "Si", "Ge", "Ge", "Ge", "Ge", "Ge", "Ge", "Ge", "Ge", "Ge", "Ge", "Ge", "Ge", "Ge", "Ge", "Ge", "Ge", "Ge", "Ge", "Ge", "Ge", "Ge", "Ge", "Ge", "Ge", "Ge", "Ge", "Ge", "Ge", "Ge", "Ge", "Ge"], "positions_A": [[0.0, -0.042, 1.008], [0.0, 1.325, 3.043], [1.998, 2.734, 3.023], [1.998, 4.181, 1.035], [0.0, -0.081, 5.041], [-0.0, 1.331, 7.042], [1.998, 2.746, 7.024], [1.998, 4.157, 5.021], [-0.0, -0.079, 9.044], [-0.0, 1.333, 11.051], [1.998, 2.746, 11.022], [1.997, 4.158, 9.024], [-0.0, -0.094, 13.048], [-0.0, 1.332, 15.063], [1.997, 2.778, 15.051], [1.996, 4.15, 13.02], [0.0, 5.609, 1.015], [0.0, 6.978, 3.047], [1.998, 8.386, 3.023], [1.998, 9.832, 1.035], [0.0, 5.57, 5.041], [0.0, 6.984, 7.038], [1.998, 8.398, 7.024], [1.998, 9.808, 5.021], [0.0, 5.572, 9.036], [-0.0, 6.982, 11.039], [1.998, 8.394, 11.02], [1.998, 9.809, 9.024], [-0.0, 5.561, 13.037], [-0.0, 7.01, 15.02], [1.992, 8.446, 15.052], [1.999, 9.803, 13.013], [3.996, -0.042, 1.013], [3.996, 1.326, 3.046], [5.994, 2.734, 3.023], [5.994, 4.181, 1.035], [3.996, -0.081, 5.041], [3.996, 1.333, 7.038], [5.994, 2.746, 7.024], [5.994, 4.157, 5.021], [3.996, -0.079, 9.037], [3.996, 1.333, 11.038], [5.994, 2.746, 11.022], [5.994, 4.158, 9.024], [3.996, -0.09, 13.033], [3.996, 1.356, 15.019], [5.995, 2.778, 15.051], [5.995, 4.15, 13.02], [3.996, 5.608, 1.013], [3.996, 6.977, 3.046], [5.994, 8.386, 3.023], [5.993, 9.832, 1.035], [3.996, 5.57, 5.041], [3.996, 6.984, 7.04], [5.994, 8.398, 7.024], [5.994, 9.808, 5.021], [3.996, 5.571, 9.038], [3.996, 6.979, 11.044], [5.993, 8.394, 11.02], [5.994, 9.809, 9.024], [3.996, 5.563, 13.046], [3.996, 7.023, 15.029], [6.0, 8.446, 15.052], [5.993, 9.803, 13.013], [7.992, 11.336, 17.08], [-0.0, 1.487, 19.0], [1.992, 2.918, 19.041], [1.999, 4.266, 17.007], [0.0, 11.388, 21.021], [7.992, 1.474, 23.046], [1.993, 2.903, 23.042], [1.993, 4.317, 21.044], [0.0, 5.673, 17.09], [7.992, 7.164, 19.032], [1.993, 8.582, 19.039], [1.96, 9.944, 17.007], [7.992, 5.736, 21.024], [0.0, 7.15, 23.021], [1.993, 8.569, 23.041], [1.997, 9.975, 21.042], [3.996, 11.319, 17.089], [3.996, 1.514, 19.029], [6.0, 2.918, 19.041], [5.993, 4.266, 17.007], [3.996, 11.388, 21.022], [3.996, 1.499, 23.021], [5.999, 2.903, 23.042], [5.998, 4.317, 21.044], [3.996, 5.675, 17.092], [3.996, 7.171, 19.028], [5.999, 8.582, 19.039], [6.032, 9.944, 17.007], [3.996, 5.736, 21.024], [3.996, 7.157, 23.024], [5.998, 8.569, 23.041], [5.995, 9.975, 21.042], [7.992, 11.388, 25.012], [0.0, 1.474, 26.975], [1.992, 2.904, 27.025], [1.998, 4.324, 25.032], [0.0, 11.403, 29.001], [7.992, 1.439, 31.045], [1.998, 2.849, 30.967], [1.995, 4.336, 29.019], [0.0, 5.737, 25.018], [7.992, 7.152, 27.012], [1.993, 8.572, 27.026], [1.969, 9.999, 25.031], [7.992, 5.753, 29.012], [0.0, 7.087, 31.057], [1.999, 8.496, 30.969], [1.998, 9.99, 29.026], [3.996, 11.387, 25.017], [3.996, 1.499, 27.011], [6.0, 2.904, 27.025], [5.994, 4.324, 25.032], [3.996, 11.404, 29.013], [3.996, 1.438, 31.056], [5.993, 2.849, 30.967], [5.996, 4.336, 29.019], [3.996, 5.738, 25.016], [3.996, 7.162, 27.004], [5.999, 8.572, 27.026], [6.022, 9.999, 25.031], [3.996, 5.752, 29.002], [3.996, 7.084, 31.052], [5.993, 8.496, 30.969], [5.994, 9.99, 29.026]]}, "run_times": ["r²SCAN+rVV10 relaxation of a strained layer in VASP, 2 runs (4 to 32 atoms): 49 to 2,545 s each on 16 vCPUs (AMD EPYC, Intel Xeon).", "r²SCAN and HSE06 levels of a strained layer in VASP, 2 runs (4 to 32 atoms): 58 to 3,695 s each on 16 vCPUs (AMD EPYC).", "r²SCAN levels of a strained layer, without and with spin–orbit coupling, in VASP, 2 runs (4 to 32 atoms): 23 to 859 s each on 16 vCPUs (AMD EPYC, Intel Xeon).", "r²SCAN relaxation of the superlattice in VASP (128 atoms): 2,116 s on 60 vCPUs (AMD EPYC)."]}